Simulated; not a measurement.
{"formula": "MnCoGa2", "space_group": "I4/mmm", "property": "electric field gradients and quadrupole couplings", "method": {"name": "r²SCAN", "program": "dft", "known_error": "In our tests on 74 crystals, none a known magnet or with a U, 83 quadrupole couplings lay typically 10% from the measured ones, but small ones can be far off, and in four salts with nearly degenerate d orbitals Fe's Mössbauer splittings were mostly 1.6 to 3 times too large."}, "notes": ["The gradients are for atoms at rest. Vzz is the tensor's principal value of largest size. A coupling is the size of eQVzz/h, for the isotope's tabulated quadrupole moment Q (Stone, IAEA, INDC(NDS)-0833, 2021).", "The gradients are those of the magnetic state, whose order, uneven filling of the orbitals or slight distortion can give a site a gradient or an asymmetry that the structure's symmetry forbids. Where it makes a site's atoms differ, the largest is given. An NQR line leaves out the hyperfine field of that order, which would split it.", "The remaining notes are on the crystal's structure and ground state.", "r²SCAN puts the magnetic metals Cr, Fe and Co too low in energy beside many of their compounds, so one that has been made can seem unstable, most of all where that element is among its competing phases.", "r²SCAN can give a metal moments that are too large, or that the real one lacks, and can choose the wrong order."], "caution": "Some of these results are doubtful; see the notes after them.", "values": {"sites": {"Mn": {"Vzz_1e21_V_per_m2": 5.15, "asymmetry": 0.0, "isotope": "55Mn", "quadrupole_coupling_size_MHz": 41.1, "highest_NQR_line_MHz": 12.3}, "Co": {"Vzz_1e21_V_per_m2": 7.68, "asymmetry": 0.0, "isotope": "59Co", "quadrupole_coupling_size_MHz": 78.0, "highest_NQR_line_MHz": 16.7}, "Ga": {"Vzz_1e21_V_per_m2": -3.44, "asymmetry": 0.0, "Vzz_axis": "along c", "isotope": "69Ga", "quadrupole_coupling_size_MHz": 14.2, "highest_NQR_line_MHz": 7.11}}}, "structure": {"cell": {"a": 3.804, "c": 7.228}, "sites": [["Mn", "2a", 0, 0, 0], ["Co", "2b", 0, 0, 0.5], ["Ga", "4d", 0, 0.5, 0.25]], "relaxed_in": "r²SCAN", "starting_structure": "a calculated one from the Alexandria database"}, "ground_state": {"method": "r²SCAN", "program": "dft", "energy_above_hull_meV_per_atom": 50, "magnetic_order": "antiferromagnetic"}, "notes_on_the_results": {"notes": ["By Löwdin's projections, Ga's p orbital along the axis of Vzz holds 0.97 electrons, and the two across it 0.81 each on average. These counts move charge from anions to cations, so they compare only between sites with like neighbours, and to about 0.03 electron. In our tests an imbalance of under 0.2 electron followed the gradient poorly.", "At Mn and Co, a coarser mesh of k-points may change the gradient by up to a quarter, or by 0.04 × 10²¹ V/m² where it is small.", "The remaining notes are on the crystal's structure and ground state.", "The crystal's relaxation began in space group Fmmm with 4 atoms in the primitive cell, and ended within 0.03 Å of the higher symmetry of space group I4/mmm."]}, "run_times": {"this_property": ["r²SCAN single point with electric field gradients, 2 runs (8 atoms, spin-polarised): 19 s (1,728 k-points) and 37 s (3,600 k-points) on 16 vCPUs (AMD EPYC).", "r²SCAN single point (8 atoms, 810 k-points, spin-polarised): 40 s on 4 vCPUs (AMD EPYC).", "Together these used 18 vCPU-minutes."]}}